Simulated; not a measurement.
{"formula": "KSi2O3N", "space_group": "P6_322", "property": "spin–orbit splittings at the band edges", "method": {"name": "r²SCAN with spin–orbit coupling", "program": "dft", "known_error": "In our tests on 11 semiconductors with no atom heavier than tellurium, r²SCAN's split-off energies were typically 5% under the measured ones (in Carrier and Wei, arXiv:cond-mat/0403409), while its gaps are usually too narrow, and its spin splittings have had only one test against measurement (Sakano et al., arXiv:1205.3005)."}, "notes": ["The bands, and so the gap, were made self-consistent with spin–orbit coupling, with no atom moved.", "Coordinates of k are in the reciprocal axes of the conventional cell.", "The remaining notes are on the crystal's structure and ground state.", "The gap in r²SCAN is typically 20 to 30% too narrow, by our tests."], "values": {"r²SCAN_gap_without_the_coupling_eV": 4.61, "r²SCAN_gap_with_the_coupling_eV": 4.6, "valence_top_at": "near k = (0, 0, 0.25)", "conduction_bottom_at": "Γ", "valence_spin_splitting_meV": 9, "conduction_spin_splitting_meV": 0, "conduction_spin_splitting_coefficient_α_eV_Å": "under 0.05"}, "structure": {"cell": {"a": 4.965, "c": 9.038}, "sites": [["K", "2b", 0, 0, 0.25], ["Si", "4f", "1/3", "2/3", 0.0694], ["O", "6g", 0.6061, 0, 0], ["N", "2c", "1/3", "2/3", 0.25]], "relaxed_in": "r²SCAN", "starting_structure": "a calculated one, made by putting other elements into a structure from the Materials Project or the Crystallography Open Database and relaxing it with the learned potential PET-OMat"}, "ground_state": {"method": "r²SCAN", "program": "dft", "energy_above_hull_meV_per_atom": 14, "magnetic_order": "none"}, "notes_on_the_results": {"notes": ["Without the coupling, neither edge is a threefold level that lies clear of the other bands, so no split-off energy is given.", "Spins at the valence edge: the band's two branches lie 9.4 meV apart. The edge lies 0.174 Å⁻¹ from Γ, where time reversal makes them meet, and 138 meV higher than the band there. That is more than the splitting, so the edge has been moved by something else, and no linear coefficient describes it.", "Spins at the conduction edge: the band's two branches lie within 1 meV of each other. Near Γ they have no splitting that is linear in k, or one with a coefficient under 0.05 eV Å."]}, "run_times": {"this_property": ["r²SCAN+SOC single point with band energies (14 atoms, 75 k-points, with a search for the band edges over many further k-points): 19 s on 16 vCPUs (Intel Xeon)."]}}